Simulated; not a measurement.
{"step": "hfac* + CH3OH* → Hhfac* + CH3O*", "abbreviations": {"Hhfac": "hexafluoroacetylacetone (enol), C5H2O2F6", "hfac": "hexafluoroacetylacetonate, C5HO2F6"}, "face": "Ru(0001)", "about": "Part of a network of reactions for the thermal atomic layer deposition of Ru on itself. The slab was cut from the crystal at rev-vdW-DF2's lattice (a = 2.711, c = 4.276 Å), and is 6.4 Å thick, with its lowest 50% of atoms held. In rev-vdW-DF2's tests of this slab with Cl, CO and an adatom, a finer k-mesh than the energies' moved an energy of adsorption by up to 0.01 eV (0.5%), a wider cell (where the site was the same) by 0.01 eV (0.6%), and more held layers by 0.07 eV (3.3%), where the percentages are of those energies' mean size.", "method": "Plane-wave PAW DFT in our DFT code. rev-vdW-DF2 made the structures and vibrations, from starts that learned potentials proposed, and r²SCAN+rVV10, optB88-vdW and RPBE are single points on those structures. optB88-vdW is close kin to rev-vdW-DF2, so their agreement shows little, and RPBE has no dispersion, so it binds large fragments too weakly. A star marks what is adsorbed. Each fragment is alone in its cell on a clean face, where a film that grows is crowded and rough. Energies are electronic, with no zero-point energy unless they say so. The slab is Ru100, with its lowest 50 atoms held, in a cell of 1.59 nm² by 25 Å, with a dipole correction. Its k-mesh is 2×2 shifted for structures and 3×3 shifted for energies, which are extrapolated from a Gaussian smearing of 0.2 eV. Each energy had a search for lower electronic states. rev-vdW-DF2's also tested for a magnet, and the other methods have spin only where it found one. Wavenumbers are with the slab held still, so by the reduced mass the stretch of a bond to one of its atoms is too low, by up to about half where that atom is much the lighter. Reactants and products are each at their lowest found, and apart, from runs that aren't among those timed here. Atoms count as bonded within 1.22 times the sum of their covalent radii plus 0.1 Å, and hollows of different stacking aren't told apart.", "search": "The learned potential PET-MAD began 18 scans and 40 guesses with the bonds half made, and refined the lowest, which it also tried at 24 other places. Another learned potential climbed from 32 copies of the lowest tops. DFT tried 4 of the lowest paths, and a lower one may exist. Moves between sites and conformers are taken to be faster than the step. One calculator jumped between all these structures, which is the likely cause of any warning on its trajectory's energy.", "known_errors": ["Against 15 barriers of small molecules on Ru, Rh, Ir and NiAl, derived from measurements (three are those of functionals that match molecular beams, one of them RPBE), the mean absolute error was 0.41 eV (46% of the mean size) in rev-vdW-DF2, 0.50 (55%) in r²SCAN+rVV10, 0.35 (39%) in optB88-vdW and 0.16 (18%) in RPBE. On average rev-vdW-DF2 put the 7 from the gas 0.56 eV (77%) too low, the 5 splittings on the surface 0.29 eV (31%) too low and the 3 recombinations 0.28 eV (22%) too high. In rev-vdW-DF2, 29 differences between them of over 0.2 eV (0.87 on average) were 58% off, and 86% had the right sign. So rev-vdW-DF2 missed our pass mark (0.2 eV and 25%, with differences under 50% off and 85% right in sign). RPBE met it. Trends between faces are barely tested. No measured case had a halogen, a precursor or a large ligand, or was on Mo or a silicide.", "A random 162 steps were searched again on PET-MAD alone, about three times as hard and from another seed. In rev-vdW-DF2 its top was over 0.1 eV lower (about 14% of a typical barrier) in 24, and that much higher in 11. Only 10 of the lower ones were converged saddles that lead to the products, and those were at most 0.5 eV lower.", "As a test of the program alone, VASP made r²SCAN+rVV10 single points on the same structures for 1099 steps of smaller fragments without spin. Its barriers differed from our DFT code's by a mean 0.004 eV (0.6% of their mean size), and by at most 0.03."], "outcome": "The top is a saddle that was converged on DFT's forces, with a negative curvature along its mode. DFT relaxations from its two sides gave the structures before and after it. Those could stop at 0.05 eV/Å, so either may be a shelf and no true minimum.", "top_above_the_reactants_eV": {"rev-vdW-DF2": 0.05, "r²SCAN+rVV10": 0.09, "optB88-vdW": 0.03, "RPBE": 0.33, "range": "0.30 eV, 240% of their mean size (0.06 eV without RPBE)"}, "reaction_energy_eV": {"rev-vdW-DF2": -0.22, "r²SCAN+rVV10": -0.22, "optB88-vdW": -0.22, "RPBE": -0.09, "range": "0.13 eV, 69% of their mean size (0.00 eV without RPBE)", "signs": "agree"}, "rates": {"about": "By transition-state theory, at kT/h over the highest in free energy of the top and the two sides, with no tunnelling, diffusion or count of equivalent paths. Where two fragments meet, a constant is per site, and is to be multiplied by both coverages. The adsorbate's atoms vibrate harmonically on a rigid slab, with imaginary modes and those under 50 cm⁻¹ raised to that, which understates the entropy of what is loosely bound.", "°C": [200, 300, 400], "forward": {"rev-vdW-DF2_zero_point_change_to_the_top_eV": -0.1, "rev-vdW-DF2_prefactor_over_the_top_at_300_°C_per_s": "2.9e+11", "log10_rate_constant_per_s": {"rev-vdW-DF2": [12.0, 11.9, 11.8], "r²SCAN+rVV10": [11.7, 11.6, 11.6], "optB88-vdW": [12.2, 12.1, 12.0], "RPBE": [9.0, 9.4, 9.7], "range": [3.2, 2.7, 2.3], "range_without_RPBE": [0.5, 0.5, 0.4]}}, "backward": {"rev-vdW-DF2_zero_point_change_to_the_top_eV": -0.1, "rev-vdW-DF2_prefactor_over_the_top_at_300_°C_per_s": "2.4e+12", "log10_rate_constant_per_s": {"rev-vdW-DF2": [10.5, 10.9, 11.1], "r²SCAN+rVV10": [10.2, 10.6, 10.9], "optB88-vdW": [10.8, 11.1, 11.3], "RPBE": [9.0, 9.6, 10.0], "range": [1.8, 1.5, 1.3], "range_without_RPBE": [0.6, 0.5, 0.4]}}}, "in_rev-vdW-DF2": {"apart": {"hfac*": "O to 2 Ru (×2); C to 1 Ru (×2); C to 2 Ru", "CH3OH*": "O to 1 Ru", "CH3O*": "O to 3 Ru", "Hhfac*": "O to 1 Ru (×2); C to 1 Ru (×3)"}, "along_the_path": {"before": {"eV_against_the_top_on_the_structures_mesh": -0.28, "parting_O19–H20_Å": 1.01, "forming_O1–H20_Å": 1.64, "bonded": "O to 1 Ru (×2); C to 1 Ru (×3); O to 2 Ru"}, "top": {"eV_against_the_top_on_the_structures_mesh": 0.0, "parting_O19–H20_Å": 1.4, "forming_O1–H20_Å": 1.11, "bonded": "O to 1 Ru; C to 1 Ru (×3); O to 2 Ru (×2)"}, "after": {"eV_against_the_top_on_the_structures_mesh": -0.12, "parting_O19–H20_Å": 2.18, "forming_O1–H20_Å": 0.99, "bonded": "O to 1 Ru; C to 1 Ru (×3); O to 2 Ru (×2)"}}, "at_the_top": {"bonds_to_the_slab_Å": {"O1–Ru(s)": [2.1], "C2–Ru(s)": [2.22], "C3–Ru(s)": [2.23], "C5–Ru(s)": [2.13], "O6–Ru(s)": [2.14, 2.19], "O19–Ru(s)": [2.15, 2.37]}, "own_bonds_Å": {"O1–C2": 1.4, "C2–C3": 1.43, "C3–C5": 1.49, "C5–O6": 1.42, "C5–C7": 1.52, "C7–F8": 1.35, "C7–F9": 1.36, "C7–F10": 1.36, "C2–C11": 1.52, "C11–F12": 1.35, "C11–F13": 1.35, "C11–F14": 1.37, "C15–O19": 1.44}, "bader_charge_e": -1.52, "bader_charges_e": {"O1": -1.09, "C2": 0.41, "C3": -0.1, "C5": 0.36, "O6": -0.94, "C7": 1.7, "F8": -0.61, "F9": -0.64, "F10": -0.65, "C11": 1.73, "F12": -0.61, "F13": -0.64, "F14": -0.64, "C15": 0.46, "O19": -1.05}, "work_function_eV": {"clean": 5.29, "with_it": 5.16}, "d_band_centre_of_the_bonded_atoms_when_clean_eV": -1.46, "largest_move_of_a_slab_atom_Å": 0.23, "wavenumbers_cm-1": "547i 46 58 62 66 75 78 102 127 155 160 184 209 228 234 239 266 286 325 341 378 387 415 440 476 483 507 528 545 582 635 661 687 696 762 796 874 937 968 986 1031 1038 1066 1095 1098 1107 1123 1167 1195 1207 1228 1395 1406 1408 1427 1844 2858 2963 3008 3016", "structure_Å": "O1 0.00 0.00 2.00; C2 -0.70 -1.20 2.19; C3 -2.12 -1.36 2.18; H4 -2.50 -2.23 2.73; C5 -3.12 -0.27 1.96; O6 -4.41 -0.84 1.73; C7 -3.26 0.70 3.12; F8 -3.88 0.12 4.18; F9 -2.06 1.14 3.58; F10 -4.00 1.81 2.81; C11 0.11 -2.07 3.13; F12 0.18 -1.50 4.36; F13 -0.39 -3.31 3.28; F14 1.41 -2.20 2.70; C15 -0.15 3.38 2.90; H16 -1.17 3.47 3.32; H17 0.56 3.07 3.68; H18 0.16 4.36 2.50; O19 -0.14 2.39 1.85; H20 -0.28 1.05 2.21; Ru(s) 0.08 0.22 -0.08; Ru(s) -1.30 -2.07 0.23; Ru(s) -2.69 0.29 -0.04; Ru(s) -4.07 -2.07 0.00; Ru(s) -5.35 0.21 0.04; Ru(s) -1.26 2.62 0.02; Ru(s) 1.37 2.62 0.04"}}, "notes": ["Whatever has over nine atoms other than H is in a wider cell than the rest. Each energy is taken against its own cell's clean slab."], "notes_on_the_results": {"doubts": ["The minimum just before the top, with the reactants side by side, lies 0.23 eV below them apart, so the barrier from there is that much higher."]}, "run_times": ["a search for a fragment's poses with the learned potential PET-MAD (114 atoms): 372 s on 16 vCPUs (AMD EPYC).", "a search for a step's saddles with the learned potential PET-MAD (120 atoms): 1,200 s on 16 vCPUs (AMD EPYC).", "rev-vdW-DF2 search for a saddle and its ends in our DFT code, with the learned potential PET-MAD choosing the steps, 2 runs (120 atoms): 722 to 1,597 s each on 16 vCPUs (AMD EPYC).", "rev-vdW-DF2 relaxation of a slab in our DFT code (100 atoms): 82 s on 16 vCPUs (AMD EPYC).", "rev-vdW-DF2 single point on a slab in our DFT code, with a search for lower electronic states, 3 runs (100 to 120 atoms): 47 to 831 s each on 16 vCPUs (AMD EPYC).", "r²SCAN+rVV10 single point on a slab in our DFT code, with a search for lower electronic states, 2 runs (100 to 120 atoms): 266 to 334 s each on 16 vCPUs (AMD EPYC).", "optB88-vdW single point on a slab in our DFT code, with a search for lower electronic states, 2 runs (100 to 120 atoms): 78 to 155 s each on 16 vCPUs (AMD EPYC).", "RPBE single point on a slab in our DFT code, with a search for lower electronic states, 2 runs (100 to 120 atoms): 54 to 96 s each on 16 vCPUs (AMD EPYC).", "searches for saddles and their ends with a learned potential, and not DFT (120 atoms): 25 s on one shared H100.", "rev-vdW-DF2 force constants of an adsorbate by finite differences in our DFT code, 4 runs (120 atoms): 943 to 1,022 s each on 16 vCPUs (AMD EPYC)."]}